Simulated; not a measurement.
{"formula": "Ag2Au2Ga3", "space_group": "C2/m", "property": "electric field gradients and quadrupole couplings", "method": {"name": "r²SCAN", "program": "dft", "known_error": "These runs use's own PAW data, which differ from the ground state's."}, "notes": ["The gradients are for atoms at rest. Vzz is the tensor's principal value of largest size. A coupling is the size of eQVzz/h, for the isotope's tabulated quadrupole moment Q (Stone, IAEA, INDC(NDS)-0833, 2021). A site's number counts its element's sites in the structure's order.", "Spin–orbit coupling is left out, which can move the gradients at and beside Au. In our tests it moved some heavy elements' by next to nothing, and Bi's in Bi₂Se₃ by over half."], "caution": "Some of these results are doubtful; see the notes after them.", "values": {"sites": {"Ag": {"Vzz_1e21_V_per_m2": -5.36, "asymmetry": 0.83}, "Au": {"Vzz_1e21_V_per_m2": 6.66, "asymmetry": 0.04, "Vzz_axis": "at 89° to its shortest bond (to Ga)", "isotope": "197Au", "quadrupole_coupling_size_MHz": 88.0, "highest_NQR_line_MHz": 44.0}, "Ga1": {"Vzz_1e21_V_per_m2": 9.8, "asymmetry": 0.57, "isotope": "69Ga", "quadrupole_coupling_size_MHz": 40.5, "highest_NQR_line_MHz": 21.3}, "Ga2": {"Vzz_1e21_V_per_m2": -2.81, "asymmetry": 0.3, "isotope": "69Ga", "quadrupole_coupling_size_MHz": 11.6, "highest_NQR_line_MHz": 5.9}}}, "structure": {"cell": {"a": 9.536, "b": 4.169, "c": 6.907, "beta": 111.23}, "sites": [["Ag", "4i", 0.3129, 0, 0.1596], ["Au", "4i", 0.3775, 0, 0.7708], ["Ga", "2a", 0, 0, 0], ["Ga", "4i", 0.1227, 0, 0.4665]], "relaxed_in": "r²SCAN", "starting_structure": "a calculated one from the Alexandria database"}, "ground_state": {"method": "r²SCAN", "program": "dft", "energy_above_hull_meV_per_atom": 83, "magnetic_order": "none"}, "notes_on_the_results": {"notes": ["By Löwdin's projections in the DFT code, Au's d orbitals hold 9.59 electrons, and dxy + dx²−y² − (dxz + dyz)/2 − dz² is −0.08, with z along the axis of Vzz. These counts move charge from anions to cations, so they compare only between sites with like neighbours, and to about 0.03 electron. A positive imbalance makes Vzz more positive, but uneven p orbitals, which aren't counted, often outweigh it.", "The gradient at Au is less sure than the known error says. Those of linear gold(I) were 11 to 38% too small, and those of square-planar gold(III) up to 1.9 mm/s off, most of all where the measured one is near zero.", "At Ag, Ga1 and Ga2, a coarser mesh of k-points may change the gradient by up to a quarter, or by 0.04 × 10²¹ V/m² where it is small.", "Where the asymmetry is near 1, Vzz's sign and axis say little."]}, "run_times": {"this_property": ["r²SCAN single point with electric field gradients (7 atoms, 3,159 k-points): 69 s on 16 vCPUs (Intel Xeon).", "r²SCAN single point with electric field gradients on a coarser k-mesh as a check (7 atoms, 1,470 k-points): 2.3 min on 4 vCPUs (Intel Xeon).", "r²SCAN single point (7 atoms, 720 k-points): 14 s on 16 vCPUs (AMD EPYC).", "Together these used 31 vCPU-minutes."]}}